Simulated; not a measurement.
{"formula": "MgNi4O8", "space_group": "R-3m", "property": "relaxed structure and formation energy", "method": {"name": "r²SCAN+U (U = 2.4 eV on Ni)", "program": "dft", "known_error": "On oxides and halides with a U in our tests, it missed measured formation enthalpies by 0.03 eV per atom and volumes by 1% on average. Its competing phases and elements may have used any of our builds. Put on one zero, their energies agreed within 0.13 meV per atom in nine of ten, but about one magnetic run in fifty ended in another state."}, "notes": ["A learned potential took the relaxation's first steps, and DFT finished it. No distortion of lower symmetry was looked for, except any that an order of spins or orbitals brings, so the crystal may be unstable against one.", "The hull is built from a list of measured and predicted phases of these elements, in the same method. Most of those were relaxed by a learned potential and then loosely by DFT, which in a few left the potential's cell as it was.", "The energies of the metals with a U, and of O₂, F₂ and Cl₂, each have a shift that is fitted to measured formation enthalpies.", "A label such as Ni1 counts that element's sites, in the structure's order.", "The formation energy is relative to hcp Mg, Ni's fitted energy and O₂'s fitted energy.", "The relaxed crystal is itself among the listed phases, one from the Materials Project.", "Its gap is called direct or indirect in the zone of the magnetic cell, which is twice as large as the crystal's primitive cell and folds its bands.", "In our tests on oxides of divalent Mn or Ni, the gap in r²SCAN with a U was mostly too narrow, by up to 1.8 eV.", "r²SCAN+U can choose the wrong magnetic order, or give one to a crystal that really has none."], "structure": {"cell": {"a": 5.65, "c": 14.648}, "sites": [["Mg", "3a", 0, 0, 0], ["Ni", "3b", 0, 0, 0.5], ["Ni", "9d", 0.5, 0, 0.5], ["O", "6c", 0, 0, 0.2312], ["O", "18h", 0.154, 0.846, 0.098]], "relaxed_in": "r²SCAN+U (U = 2.4 eV on Ni)", "before_relaxation": {"source": "a calculated one from the Materials Project", "space_group": "R-3m", "cell": {"a": 5.703, "c": 14.837}, "sites": [["Mg", "3a", 0, 0, 0], ["Ni", "3b", 0, 0, 0.5], ["Ni", "9d", 0.5, 0, 0.5], ["O", "6c", 0, 0, 0.2307], ["O", "18h", 0.1536, 0.8464, 0.0983]]}}, "values": {"formation_energy_eV_per_atom": -1.19, "energy_above_hull_meV_per_atom": 55, "band_gap_eV": 0.78, "gap_is_direct": true, "least_direct_gap_eV": 0.78, "density_g_per_cm3": 4.76, "volume_Å3_per_atom": 10.38, "magnetic_order": "antiferromagnetic", "kind_of_order_is_decided_in_this_method": true, "net_moment_μB_per_formula_unit": 0.0, "dimensions_of_bonding": 3, "is_polar": false, "nearest_neighbours_Å": {"Ni–O": 1.87, "Mg–O": 2.08}, "neighbours": {"Mg": "6 O at 2.08 Å [MgO₆ octahedron, angles 78 to 102°]", "Ni1": "6 O at 2.02 Å [NiO₆ octahedron, angles 83 to 97°]", "Ni2": "6 O (4 at 1.87 and 2 at 1.89 Å) [NiO₆ octahedron, angles 82 to 98°]", "O1": "3 Ni at 1.89 Å", "O2": "3 Ni (2 at 1.87 and 1 at 2.02 Å) and 1 Mg at 2.08 Å"}, "shortest_distances_of_other_pairs_Å": {"Ni–Ni": 2.82, "Mg–Ni": 2.94}, "lowest_mixture_of_other_formulas": [{"formula": "Ni7O8", "space_group": "Fm-3m", "share_of_atoms": 0.536, "formation_energy_eV_per_atom": -1.166, "structure_is_from": "our own calculations"}, {"formula": "Mg4Ni3O8", "space_group": "I4/mmm", "share_of_atoms": 0.288, "formation_energy_eV_per_atom": -2.152, "structure_is_from": "our own calculations"}, {"formula": "O2", "share_of_atoms": 0.176}], "energy_above_that_mixture_meV_per_atom": 55}, "notes_on_the_results": {"notes": ["Through its 6 O, Mg shares edges with 6 Ni, and corners with 6 Ni. Through its 6 O, Ni1 shares edges with 6 Ni, and corners with 6 Mg. Through its 6 O, Ni2 shares edges with 2 Mg and 6 Ni.", "Another structure of this formula, one from the Materials Project in space group Imm2, lies 34 meV per atom above the crystal.", "Occupations of the d shells' natural orbitals, out of 1 for each spin, with U = 2.4 eV on Ni: Ni1, majority 1.00 × 2, 0.99 × 3 and minority 0.99 × 2, 0.98, 0.16, 0.15; Ni2, 1.00, 0.99 × 2, 0.54 × 2 in both spins."]}, "run_times": {"relaxation_and_ground_state": ["r²SCAN+U single point, 10 runs: from 6 s (13 atoms, 5×5×5 k-mesh, light settings) to 23 s (26 atoms, 75 k-points, spin-polarised, light settings) on 4 vCPUs, summing to 2.3 min.", "r²SCAN+U single point, 3 runs (26 atoms, spin-polarised): from 11 s (100 k-points, light settings) to 72 s (216 k-points) on 16 vCPUs, summing to 1.7 min.", "r²SCAN+U relaxation (13 atoms, 5×5×5 k-mesh, spin-polarised, 6 steps): 20 s on 4 vCPUs (AMD EPYC).", "r²SCAN+U single point with band energies (26 atoms, 216 k-points, bands at 160 k-points, spin-polarised): 87 s on 16 vCPUs (AMD EPYC).", "r²SCAN+U single point with band energies (26 atoms, 216 k-points, bands at 19 k-points, spin-polarised): 4 s on one H100 GPU.", "r²SCAN+U single point with band energies (26 atoms, 216 k-points, bands at 9 k-points, spin-polarised): 80 s on 4 vCPUs (AMD EPYC 9R45).", "Together these used 67 vCPU-minutes and 4 s of an H100."]}}